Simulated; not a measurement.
{"formula": "Bi2MgMnO6", "space_group": "R3", "property": "electric field gradients and quadrupole couplings", "method": {"name": "r²SCAN+U (U = 1.7 eV on Mn)", "program": "dft", "known_error": "In our tests on 74 crystals, none a known magnet or with a U, 83 quadrupole couplings lay typically 10% from the measured ones, but small ones can be far off, and in four salts with nearly degenerate d orbitals Fe's Mössbauer splittings were mostly 1.6 to 3 times too large."}, "notes": ["The gradients are for atoms at rest. Vzz is the tensor's principal value of largest size. A coupling is the size of eQVzz/h, for the isotope's tabulated quadrupole moment Q (Stone, IAEA, INDC(NDS)-0833, 2021, and for Bi arXiv:2503.19488). A site's number counts its element's sites in the structure's order. The gradients are calculated with harder PAW data than usual, which can change the gradients at elements other than Bi by about a tenth.", "Spin–orbit coupling is left out, which can move the gradients at and beside Bi. In our tests it moved some heavy elements' by next to nothing, and Bi's in Bi₂Se₃ by over half.", "The gradients are those of the magnetic state, whose order, uneven filling of the orbitals or slight distortion can give a site a gradient or an asymmetry that the structure's symmetry forbids. Where it makes a site's atoms differ, the largest is given. An NQR line leaves out the hyperfine field of that order, which would split it.", "The remaining notes are on the crystal's structure and ground state.", "In our tests on oxides, the gap in r²SCAN with a U missed measured ones by 0.5 eV on average, and was about as often too wide as too narrow.", "r²SCAN+U can choose the wrong magnetic order, or give one to a crystal that really has none."], "caution": "Some of these results are doubtful; see the notes after them.", "values": {"sites": {"Bi1": {"Vzz_1e21_V_per_m2": -20.8, "asymmetry": 0.01, "Vzz_axis": "along c", "isotope": "209Bi", "quadrupole_coupling_size_MHz": 212, "highest_NQR_line_MHz": 35.4}, "Bi2": {"Vzz_1e21_V_per_m2": -27.8, "asymmetry": 0.0, "Vzz_axis": "along c", "isotope": "209Bi", "quadrupole_coupling_size_MHz": 283, "highest_NQR_line_MHz": 47.2}, "Mg": {"Vzz_1e21_V_per_m2": 0.53, "asymmetry": 0.0, "isotope": "25Mg", "quadrupole_coupling_size_MHz": 2.56, "highest_NQR_line_MHz": 0.769}, "Mn": {"Vzz_1e21_V_per_m2": 0.51, "asymmetry": 0.01, "isotope": "55Mn", "quadrupole_coupling_size_MHz": 4.08, "highest_NQR_line_MHz": 1.22}, "O1": {"Vzz_1e21_V_per_m2": -4.4, "asymmetry": 0.92, "isotope": "17O", "quadrupole_coupling_size_MHz": 2.72, "highest_NQR_line_MHz": 0.729}, "O2": {"Vzz_1e21_V_per_m2": -4.39, "asymmetry": 0.68, "isotope": "17O", "quadrupole_coupling_size_MHz": 2.71, "highest_NQR_line_MHz": 0.757}}}, "structure": {"cell": {"a": 5.511, "c": 13.634}, "sites": [["Bi", "3a", 0, 0, 0], ["Bi", "3a", 0, 0, 0.4987], ["Mg", "3a", 0, 0, 0.225], ["Mn", "3a", 0, 0, 0.7172], ["O", "9b", 0.1075, 0.773, 0.789], ["O", "9b", 0.1162, 0.3635, 0.2947]], "relaxed_in": "r²SCAN+U (U = 1.7 eV on Mn)", "starting_structure": "a calculated one, made by putting other elements into a structure from the Materials Project or the Crystallography Open Database and relaxing it with the learned potential PET-OMat"}, "ground_state": {"method": "r²SCAN+U", "program": "dft", "energy_above_hull_meV_per_atom": 11, "magnetic_order": "antiferromagnetic"}, "notes_on_the_results": {"notes": ["By Löwdin's projections, Bi1's p orbital along the axis of Vzz holds 0.59 electrons, and the two across it 0.53 each on average; Bi2's p orbital along the axis of Vzz holds 0.59 electrons, and the two across it 0.53 each on average. These counts move charge from anions to cations, so they compare only between sites with like neighbours, and to about 0.03 electron. In our tests an imbalance of under 0.2 electron followed the gradient poorly.", "Where the asymmetry is near 1, Vzz's sign and axis say little."]}, "run_times": {"this_property": ["r²SCAN+U single point with electric field gradients (20 atoms, 200 k-points, spin-polarised, 800 eV cutoff): 2.7 min on 16 vCPUs (AMD EPYC).", "r²SCAN+U single point (20 atoms, 200 k-points, spin-polarised): 2.0 min on 16 vCPUs (AMD EPYC).", "Together these used 75 vCPU-minutes."]}}